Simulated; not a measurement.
{"formula": "SrBrCl", "space_group": "P2_1/m", "property": "relaxed structure and formation energy", "method": {"name": "r²SCAN+rVV10", "program": "dft"}, "notes": ["A learned potential took the relaxation's first steps, and DFT finished it. No distortion of lower symmetry was looked for, except any that an order of spins or orbitals brings, so the crystal may be unstable against one.", "The hull is built from a list of measured and predicted phases of these elements, in the same method. Most of those were relaxed by a learned potential and then loosely by DFT, which in a few left the potential's cell as it was.", "The formation energy is relative to fcc Sr (ferromagnetic in r²SCAN+rVV10, unlike the real metal; the moments lower that metal by about 8 meV per Sr atom), solid Br₂ and Cl₂ molecules.", "The gap of a halide in r²SCAN+rVV10 is typically 25 to 35% too narrow, by our tests."], "structure": {"cell": {"a": 5.772, "b": 4.6, "c": 7.536, "beta": 106.85}, "sites": [["Sr", "2e", 0.1682, 0.25, 0.2659], ["Br", "2e", 0.7306, 0.25, 0.4333], ["Cl", "2e", 0.7463, 0.25, 0.9384]], "relaxed_in": "r²SCAN+rVV10", "before_relaxation": {"source": "a calculated one from the Alexandria database", "space_group": "P2_1/m", "cell": {"a": 5.877, "b": 4.713, "c": 7.657, "beta": 106.9}, "sites": [["Sr", "2e", 0.1693, 0.25, 0.2656], ["Br", "2e", 0.7324, 0.25, 0.4363], ["Cl", "2e", 0.757, 0.25, 0.9356]]}}, "values": {"formation_energy_eV_per_atom": -2.65, "energy_above_hull_meV_per_atom": 62, "cohesive_energy_eV_per_atom": 4.23, "band_gap_eV": 5.59, "gap_is_direct": false, "least_direct_gap_eV": 5.62, "density_g_per_cm3": 3.52, "volume_Å3_per_atom": 31.92, "magnetic_order": "none", "dimensions_of_bonding": 3, "is_polar": false, "nearest_neighbours_Å": {"Sr–Cl": 2.89, "Sr–Br": 3.12}, "neighbours": {"Sr": "3 Cl (2 at 2.89 and 1 at 2.92 Å) and 4 Br (1 at 3.12, 1 at 3.13 and 2 at 3.16 Å)", "Br": "4 Sr (1 at 3.12, 1 at 3.13 and 2 at 3.16 Å)", "Cl": "3 Sr (2 at 2.89 and 1 at 2.92 Å)"}, "lowest_mixture_of_other_formulas": [{"formula": "Sr5Br8Cl2", "space_group": "P4/n", "share_of_atoms": 0.625, "formation_energy_eV_per_atom": -2.539, "structure_is_from": "the Materials Project"}, {"formula": "SrCl2", "space_group": "Pnma", "share_of_atoms": 0.375, "formation_energy_eV_per_atom": -2.932, "structure_is_by_analogy": true}], "energy_above_that_mixture_meV_per_atom": 36}, "notes_on_the_results": {"notes": ["Through its 4 Br and 3 Cl, Sr shares edges with 8 Sr, and corners with 2 Sr.", "The crystal lies 62 meV per atom above another structure of this formula, one from our own calculations in space group Pnma. That structure has a formation energy of −2.713 eV per atom and 27.0 Å³ per atom, and is listed with 12 atoms in its primitive cell. On its own mesh of k-points, that structure's gap is 5.2 eV in r²SCAN+rVV10.", "The SrCl₂ in the mixture lies 9 meV per atom below a measured form, which is in space group Fm-3m (COD 1541509).", "No moments survive from a start with parallel spins.", "The band gap is indirect, from the zone-boundary point k = (0.5, 0, 0) to Γ. The least direct gap lies at Γ. Here k is in the reciprocal axes of the conventional cell."], "on_the_method": {"known_error": "On compounds with a large volume per atom in our tests, it missed measured formation enthalpies by 0.06 eV per atom and volumes by 1.7% on average. Its competing phases and elements may have used any of our builds. Put on one zero, their energies agreed within 0.13 meV per atom in nine of ten, but about one magnetic run in fifty ended in another state."}}, "run_times": {"relaxation_and_ground_state": ["The learned potential PET-MAD, first guess at the structure, which DFT may not use (6 atoms): 11 s on 4 vCPUs (AMD EPYC).", "r²SCAN+rVV10 single point, 2 runs (6 atoms): 9 s (48 k-points, spin-polarised) and 12 s (210 k-points) on 4 vCPUs (Intel Xeon).", "r²SCAN+rVV10 relaxation (6 atoms, 48 k-points, 5 steps): 13 s on 4 vCPUs (Intel Xeon).", "r²SCAN+rVV10 single point with band energies, 3 runs (6 atoms, 48 k-points): from 6 s (bands at 20 k-points) to 15 s (bands at 121 k-points) on 4 vCPUs (Intel Xeon), summing to 29 s.", "Together these used 4.9 vCPU-minutes."]}}